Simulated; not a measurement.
{"material": "amorphous B₀.₉Al₀.₁N₁ on GaN", "family": "amorphous insulators on GaN and silicon carbide", "design": {"channel": "GaN", "host": "B", "guest": "Al", "share": 0.1, "nitrogen": 1}, "what": "one periodic stack of amorphous B₀.₉Al₀.₁N₁ and GaN(0001), with two interfaces", "formula": "Al8Ga120B75H18N209", "method": "Quenched from the melt with the learned potential PET-MAD, and partly relaxed in r²SCAN with the channel's inner planes held. The barriers use this stack's line-up, HSE06 edges for the channel, and dielectric-dependent PBE0 edges for the vibrating glass. The channel is two mirrored halves, whose backs are capped with hydrogen and face each other across a gap.", "check_against_measurements": {"summary": "Barriers for holes were compared with 18 photoemission values from three groups, mostly of simple oxides on GaN. A change of insulator within one group's values was 0.63 eV off, against 1.03 eV for predicting no change, but among the metal oxides alone it was hardly better than predicting no change. Barriers for electrons failed the same check (1.6 eV off, no better than no change), and oxynitrides, the interface's own dipole and the other properties are unchecked.", "properties": {"barrier for holes": {"bar": "missed, with an error in a change of 0.63 eV, where 0.5 was allowed and predicting no change gives 1.03", "least_change_taken_as_resolved": "0.65 eV"}}, "failed": {"barrier for electrons": "an error in a change of 1.63 eV, against a bar of 0.50 and 1.60 for predicting no change"}}, "known_limit": "Against 12 measured cases on GaN and SiC, ten of this method's conduction edges were within about 0.8 eV, as often high as low. MgO's was about 3 eV too low, and that of an oxide of Al and Ti 1.5 eV too high. So a change in the barrier for electrons between insulators was no better than predicting none.", "caveats": ["By our own rule, a cell is partly crystallised if its cations' strongest Bragg peak is over half a perfect crystal's. Glassy ones have 0.15 to 0.4 of it, and some lie between.", "The hybrid's gaps of these glasses can miss those of real films by about 2 eV either way. Silica's is 9.9 eV against a measured 8.9 (Afanas'ev and Stesmans, 2000), and MgO's barriers on GaN are 2.3 eV for holes and 0.1 for electrons, against a measured 1.2 and 2.8 (Supardan and colleagues, 2019)."], "quench_ps": 13.8, "partly_crystallised": false, "strongest_bragg_peak_of_the_cations": 0.127, "barriers_ev": {"electrons": null, "holes": null}, "r2scan_gap_at_one_k_point_ev": 0.132, "largest_force_left_ev_angstrom": 0.136, "structure_from_learned_potential": {"lattice_angstrom": [[9.567, 5.524, 0.0], [-9.567, 5.524, 0.0], [0.0, 0.0, 47.405]], "sites_fractional": [["Ga", 0.0218, 0.5072, 0.5939], ["Ga", 0.1695, 0.8327, 0.5828], ["Ga", 0.0023, 0.9999, 0.5856], ["Ga", 0.1717, 0.3262, 0.5973], ["Ga", 0.321, 0.655, 0.592], ["Ga", 0.3611, 0.1734, 0.5956], ["Ga", 0.4915, 0.4788, 0.5922], ["Ga", 0.6433, 0.8008, 0.5943], ["Ga", 0.4973, 0.984, 0.5905], ["Ga", 0.6671, 0.3332, 0.5922], ["Ga", 0.8345, 0.6596, 0.5919], ["Ga", 0.8327, 0.1632, 0.5862], ["N", 0.1671, 0.668, 0.5744], ["N", 0.3365, 0.9979, 0.578], ["N", 0.1759, 0.1627, 0.5809], ["N", 0.3293, 0.4915, 0.5797], ["N", 0.4916, 0.8164, 0.5772], ["N", 0.5083, 0.3304, 0.575], ["N", 0.6628, 0.6513, 0.579], ["N", 0.8262, 0.988, 0.5805], ["N", 0.6671, 0.1623, 0.5778], ["N", 0.8467, 0.4972, 0.5799], ["N", 0.9992, 0.8309, 0.5782], ["N", 0.006, 0.3298, 0.5811], ["Ga", 0.167, 0.6651, 0.5345], ["Ga", 0.3361, 0.0031, 0.5363], ["Ga", 0.1715, 0.1697, 0.5378], ["Ga", 0.3336, 0.4991, 0.538], ["Ga", 0.4985, 0.8308, 0.5366], ["Ga", 0.5012, 0.3336, 0.5358], ["Ga", 0.6649, 0.6638, 0.5376], ["Ga", 0.8303, 0.997, 0.5364], ["Ga", 0.6653, 0.1673, 0.5364], ["Ga", 0.8351, 0.4988, 0.5379], ["Ga", 0.9982, 0.8314, 0.5352], ["Ga", 0.0031, 0.335, 0.5375], ["N", 0.0, 0.5, 0.5236], ["N", 0.1667, 0.8333, 0.5236], ["N", 0.0, 0.0, 0.5236], ["N", 0.1667, 0.3333, 0.5236], ["N", 0.3333, 0.6667, 0.5236], ["N", 0.3333, 0.1667, 0.5236], ["N", 0.5, 0.5, 0.5236], ["N", 0.6667, 0.8333, 0.5236], ["N", 0.5, 0.0, 0.5236], ["N", 0.6667, 0.3333, 0.5236], ["N", 0.8333, 0.6667, 0.5236], ["N", 0.8333, 0.1667, 0.5236], ["Ga", 0.0, 0.5, 0.4823], ["Ga", 0.1667, 0.8333, 0.4823], ["Ga", 0.0, 0.0, 0.4823], ["Ga", 0.1667, 0.3333, 0.4823], ["Ga", 0.3333, 0.6667, 0.4823], ["Ga", 0.3333, 0.1667, 0.4823], ["Ga", 0.5, 0.5, 0.4823], ["Ga", 0.6667, 0.8333, 0.4823], ["Ga", 0.5, 0.0, 0.4823], ["Ga", 0.6667, 0.3333, 0.4823], ["Ga", 0.8333, 0.6667, 0.4823], ["Ga", 0.8333, 0.1667, 0.4823], ["N", 0.1667, 0.6667, 0.4688], ["N", 0.3333, 1.0, 0.4688], ["N", 0.1667, 0.1667, 0.4688], ["N", 0.3333, 0.5, 0.4688], ["N", 0.5, 0.8333, 0.4688], ["N", 0.5, 0.3333, 0.4688], ["N", 0.6667, 0.6667, 0.4688], ["N", 0.8333, 1.0, 0.4688], ["N", 0.6667, 0.1667, 0.4688], ["N", 0.8333, 0.5, 0.4688], ["N", 0.0, 0.8333, 0.4688], ["N", 1.0, 0.3333, 0.4688], ["Ga", 0.1667, 0.6667, 0.4275], ["Ga", 0.3333, 1.0, 0.4275], ["Ga", 0.1667, 0.1667, 0.4275], ["Ga", 0.3333, 0.5, 0.4275], ["Ga", 0.5, 0.8333, 0.4275], ["Ga", 0.5, 0.3333, 0.4275], ["Ga", 0.6667, 0.6667, 0.4275], ["Ga", 0.8333, 1.0, 0.4275], ["Ga", 0.6667, 0.1667, 0.4275], ["Ga", 0.8333, 0.5, 0.4275], ["Ga", 0.0, 0.8333, 0.4275], ["Ga", 1.0, 0.3333, 0.4275], ["N", 0.0, 0.5, 0.414], ["N", 0.1667, 0.8333, 0.414], ["N", 0.0, 0.0, 0.414], ["N", 0.1667, 0.3333, 0.414], ["N", 0.3333, 0.6667, 0.414], ["N", 0.3333, 0.1667, 0.414], ["N", 0.5, 0.5, 0.414], ["N", 0.6667, 0.8333, 0.414], ["N", 0.5, 0.0, 0.414], ["N", 0.6667, 0.3333, 0.414], ["N", 0.8333, 0.6667, 0.414], ["N", 0.8333, 0.1667, 0.414], ["Ga", 0.0, 0.5, 0.3727], ["Ga", 0.1667, 0.8333, 0.3727], ["Ga", 0.0, 0.0, 0.3727], ["Ga", 0.1667, 0.3333, 0.3727], ["Ga", 0.3333, 0.6667, 0.3727], ["Ga", 0.3333, 0.1667, 0.3727], ["Ga", 0.5, 0.5, 0.3727], ["Ga", 0.6667, 0.8333, 0.3727], ["Ga", 0.5, 0.0, 0.3727], ["Ga", 0.6667, 0.3333, 0.3727], ["Ga", 0.8333, 0.6667, 0.3727], ["Ga", 0.8333, 0.1667, 0.3727], ["N", 0.1667, 0.6667, 0.3592], ["N", 0.3333, 1.0, 0.3592], ["N", 0.1667, 0.1667, 0.3592], ["N", 0.3333, 0.5, 0.3592], ["N", 0.5, 0.8333, 0.3592], ["N", 0.5, 0.3333, 0.3592], ["N", 0.6667, 0.6667, 0.3592], ["N", 0.8333, 1.0, 0.3592], ["N", 0.6667, 0.1667, 0.3592], ["N", 0.8333, 0.5, 0.3592], ["N", 0.0, 0.8333, 0.3592], ["N", 1.0, 0.3333, 0.3592], ["H", 0.3333, 1.0, 0.3377], ["H", 0.1667, 0.1667, 0.3377], ["H", 0.3333, 0.5, 0.3377], ["H", 0.5, 0.8333, 0.3377], ["H", 0.6667, 0.6667, 0.3377], ["H", 0.6667, 0.1667, 0.3377], ["H", 0.8333, 0.5, 0.3377], ["H", 0.0, 0.8333, 0.3377], ["H", 1.0, 0.3333, 0.3377], ["Ga", 0.0024, 0.5047, 0.0046], ["Ga", 0.1651, 0.8426, 0.9972], ["Ga", 0.9948, 0.0007, 0.9999], ["Ga", 0.1668, 0.3419, 0.9989], ["Ga", 0.3354, 0.6707, 0.9988], ["Ga", 0.3382, 0.1757, 0.0063], ["Ga", 0.5009, 0.4991, 0.0004], ["Ga", 0.6729, 0.8324, 0.9993], ["Ga", 0.5035, 0.0008, 0.0076], ["Ga", 0.678, 0.334, 0.9965], ["Ga", 0.8392, 0.6696, 0.9974], ["Ga", 0.83, 0.1615, 0.0035], ["N", 0.17, 0.6749, 0.012], ["N", 0.3345, 0.0031, 0.0123], ["N", 0.1677, 0.1717, 0.0125], ["N", 0.3349, 0.5053, 0.0137], ["N", 0.5039, 0.834, 0.014], ["N", 0.5118, 0.3346, 0.0136], ["N", 0.6708, 0.6641, 0.0126], ["N", 0.8292, 0.9965, 0.0159], ["N", 0.6662, 0.1696, 0.015], ["N", 0.8356, 0.5037, 0.0132], ["N", 0.9998, 0.8365, 0.0134], ["N", 0.0002, 0.3362, 0.014], ["Ga", 0.1685, 0.6688, 0.0547], ["Ga", 0.3315, 0.9987, 0.056], ["Ga", 0.1646, 0.167, 0.0551], ["Ga", 0.3337, 0.5007, 0.0546], ["Ga", 0.5012, 0.8312, 0.0556], ["Ga", 0.5038, 0.3354, 0.0553], ["Ga", 0.6681, 0.6666, 0.0542], ["Ga", 0.8322, 0.9983, 0.0559], ["Ga", 0.6681, 0.1693, 0.0562], ["Ga", 0.8324, 0.501, 0.0549], ["Ga", 0.9989, 0.833, 0.0543], ["Ga", 0.0009, 0.3336, 0.0556], ["N", 0.0, 0.5, 0.0683], ["N", 0.1667, 0.8333, 0.0683], ["N", 0.0, 0.0, 0.0683], ["N", 0.1667, 0.3333, 0.0683], ["N", 0.3333, 0.6667, 0.0683], ["N", 0.3333, 0.1667, 0.0683], ["N", 0.5, 0.5, 0.0683], ["N", 0.6667, 0.8333, 0.0683], ["N", 0.5, 0.0, 0.0683], ["N", 0.6667, 0.3333, 0.0683], ["N", 0.8333, 0.6667, 0.0683], ["N", 0.8333, 0.1667, 0.0683], ["Ga", 0.0, 0.5, 0.1096], ["Ga", 0.1667, 0.8333, 0.1096], ["Ga", 0.0, 0.0, 0.1096], ["Ga", 0.1667, 0.3333, 0.1096], ["Ga", 0.3333, 0.6667, 0.1096], ["Ga", 0.3333, 0.1667, 0.1096], ["Ga", 0.5, 0.5, 0.1096], ["Ga", 0.6667, 0.8333, 0.1096], ["Ga", 0.5, 0.0, 0.1096], ["Ga", 0.6667, 0.3333, 0.1096], ["Ga", 0.8333, 0.6667, 0.1096], ["Ga", 0.8333, 0.1667, 0.1096], ["N", 0.1667, 0.6667, 0.1231], ["N", 0.3333, 1.0, 0.1231], ["N", 0.1667, 0.1667, 0.1231], ["N", 0.3333, 0.5, 0.1231], ["N", 0.5, 0.8333, 0.1231], ["N", 0.5, 0.3333, 0.1231], ["N", 0.6667, 0.6667, 0.1231], ["N", 0.8333, 1.0, 0.1231], ["N", 0.6667, 0.1667, 0.1231], ["N", 0.8333, 0.5, 0.1231], ["N", 0.0, 0.8333, 0.1231], ["N", 1.0, 0.3333, 0.1231], ["Ga", 0.1667, 0.6667, 0.1644], ["Ga", 0.3333, 1.0, 0.1644], ["Ga", 0.1667, 0.1667, 0.1644], ["Ga", 0.3333, 0.5, 0.1644], ["Ga", 0.5, 0.8333, 0.1644], ["Ga", 0.5, 0.3333, 0.1644], ["Ga", 0.6667, 0.6667, 0.1644], ["Ga", 0.8333, 1.0, 0.1644], ["Ga", 0.6667, 0.1667, 0.1644], ["Ga", 0.8333, 0.5, 0.1644], ["Ga", 0.0, 0.8333, 0.1644], ["Ga", 1.0, 0.3333, 0.1644], ["N", 0.0, 0.5, 0.1779], ["N", 0.1667, 0.8333, 0.1779], ["N", 0.0, 0.0, 0.1779], ["N", 0.1667, 0.3333, 0.1779], ["N", 0.3333, 0.6667, 0.1779], ["N", 0.3333, 0.1667, 0.1779], ["N", 0.5, 0.5, 0.1779], ["N", 0.6667, 0.8333, 0.1779], ["N", 0.5, 0.0, 0.1779], ["N", 0.6667, 0.3333, 0.1779], ["N", 0.8333, 0.6667, 0.1779], ["N", 0.8333, 0.1667, 0.1779], ["Ga", 0.0, 0.5, 0.2191], ["Ga", 0.1667, 0.8333, 0.2191], ["Ga", 0.0, 0.0, 0.2191], ["Ga", 0.1667, 0.3333, 0.2191], ["Ga", 0.3333, 0.6667, 0.2191], ["Ga", 0.3333, 0.1667, 0.2191], ["Ga", 0.5, 0.5, 0.2191], ["Ga", 0.6667, 0.8333, 0.2191], ["Ga", 0.5, 0.0, 0.2191], ["Ga", 0.6667, 0.3333, 0.2191], ["Ga", 0.8333, 0.6667, 0.2191], ["Ga", 0.8333, 0.1667, 0.2191], ["N", 0.1667, 0.6667, 0.2326], ["N", 0.3333, 1.0, 0.2326], ["N", 0.1667, 0.1667, 0.2326], ["N", 0.3333, 0.5, 0.2326], ["N", 0.5, 0.8333, 0.2326], ["N", 0.5, 0.3333, 0.2326], ["N", 0.6667, 0.6667, 0.2326], ["N", 0.8333, 1.0, 0.2326], ["N", 0.6667, 0.1667, 0.2326], ["N", 0.8333, 0.5, 0.2326], ["N", 0.0, 0.8333, 0.2326], ["N", 1.0, 0.3333, 0.2326], ["H", 0.3333, 1.0, 0.2542], ["H", 0.1667, 0.1667, 0.2542], ["H", 0.3333, 0.5, 0.2542], ["H", 0.5, 0.8333, 0.2542], ["H", 0.6667, 0.6667, 0.2542], ["H", 0.6667, 0.1667, 0.2542], ["H", 0.8333, 0.5, 0.2542], ["H", 0.0, 0.8333, 0.2542], ["H", 1.0, 0.3333, 0.2542], ["N", 0.9619, 0.3566, 0.9338], ["N", 0.1873, 0.305, 0.6376], ["N", 0.5799, 0.9162, 0.8384], ["B", 0.3281, 0.773, 0.6936], ["N", 0.6854, 0.418, 0.6333], ["B", 0.4582, 0.9851, 0.7925], ["B", 0.1357, 0.2224, 0.783], ["N", 0.8636, 0.6663, 0.955], ["B", 0.3339, 0.2612, 0.8133], ["N", 0.2829, 0.3042, 0.7915], ["N", 0.3548, 0.3737, 0.9218], ["N", 0.0817, 0.9368, 0.7009], ["B", 0.5894, 0.5644, 0.8924], ["B", 0.9215, 0.3195, 0.8434], ["B", 0.3736, 0.9735, 0.8914], ["B", 0.0779, 0.7672, 0.868], ["N", 0.7522, 0.6777, 0.7697], ["N", 0.1002, 0.6724, 0.7532], ["B", 0.2141, 0.9352, 0.9331], ["N", 0.7012, 0.9854, 0.8868], ["N", 0.9432, 0.0069, 0.9632], ["Al", 0.8515, 0.6733, 0.8004], ["B", 0.9805, 0.3844, 0.671], ["B", 0.0745, 0.2363, 0.6567], ["Al", 0.4841, 0.6518, 0.6652], ["B", 0.2377, 0.9057, 0.819], ["N", 0.0098, 0.7313, 0.6694], ["N", 0.6516, 0.1981, 0.7567], ["B", 0.0883, 0.3873, 0.795], ["N", 0.3737, 0.716, 0.9592], ["N", 0.9364, 0.8884, 0.7468], ["B", 0.5978, 0.844, 0.7053], ["N", 0.8736, 0.4767, 0.9046], ["N", 0.3763, 0.2194, 0.8344], ["N", 0.3888, 0.4433, 0.6735], ["B", 0.2482, 0.3152, 0.9002], ["N", 0.0586, 0.4164, 0.6958], ["N", 0.9451, 0.9131, 0.6555], ["N", 0.4548, 0.2456, 0.7422], ["B", 0.1002, 0.3557, 0.9352], ["B", 0.0989, 0.6804, 0.724], ["N", 0.2009, 0.7801, 0.7043], ["N", 0.1336, 0.8525, 0.9583], ["Al", 0.2581, 0.7275, 0.9318], ["N", 0.6769, 0.5657, 0.8143], ["B", 0.4915, 0.4466, 0.9347], ["B", 0.8185, 0.0504, 0.8646], ["N", 0.5953, 0.9998, 0.7897], ["N", 0.9591, 0.7974, 0.869], ["B", 0.9324, 0.7731, 0.651], ["N", 0.8867, 0.2003, 0.8611], ["N", 0.6655, 0.5662, 0.6708], ["B", 0.7282, 0.5596, 0.6451], ["N", 0.9547, 0.5641, 0.7097], ["N", 0.8935, 0.0881, 0.9202], ["B", 0.5053, 0.162, 0.756], ["B", 0.0405, 0.0041, 0.6796], ["N", 0.6986, 0.9935, 0.7104], ["N", 0.712, 0.4172, 0.731], ["N", 0.5122, 0.3003, 0.671], ["B", 0.8756, 0.8549, 0.8778], ["B", 0.8435, 0.9475, 0.6505], ["N", 0.323, 0.6832, 0.6705], ["N", 0.8301, 0.8542, 0.9072], ["Al", 0.7399, 0.7205, 0.9369], ["B", 0.0388, 0.6266, 0.7771], ["B", 0.5058, 0.7464, 0.9557], ["N", 0.7894, 0.668, 0.7166], ["N", 0.1507, 0.8581, 0.8434], ["B", 0.3425, 0.1859, 0.8628], ["N", 0.5338, 0.9756, 0.6296], ["N", 0.5067, 0.4417, 0.7126], ["B", 0.0705, 0.9587, 0.7325], ["B", 0.2528, 0.5664, 0.8249], ["N", 0.0501, 0.0803, 0.79], ["B", 0.5757, 0.1199, 0.634], ["N", 0.5799, 0.7685, 0.6333], ["Al", 0.8771, 0.9825, 0.773], ["N", 0.4492, 0.4322, 0.9641], ["B", 0.7589, 0.3217, 0.7426], ["B", 0.6354, 0.5349, 0.8411], ["N", 0.8995, 0.4543, 0.6616], ["B", 0.5257, 0.201, 0.685], ["B", 0.6502, 0.9436, 0.8115], ["B", 0.3638, 0.3857, 0.704], ["N", 0.4922, 0.1785, 0.6246], ["N", 0.4324, 0.3697, 0.6266], ["N", 0.6283, 0.5323, 0.922], ["N", 0.4674, 0.8532, 0.7058], ["N", 0.5279, 0.6508, 0.8954], ["N", 0.7681, 0.9274, 0.8058], ["B", 0.7719, 0.3665, 0.6464], ["B", 0.9536, 0.245, 0.7505], ["N", 0.6125, 0.7336, 0.6947], ["B", 0.107, 0.8256, 0.6914], ["N", 0.1741, 0.031, 0.9214], ["B", 0.8241, 0.0769, 0.7263], ["B", 0.0982, 0.2075, 0.7086], ["N", 0.0727, 0.1443, 0.6797], ["N", 0.3104, 0.906, 0.9184], ["B", 0.5802, 0.9315, 0.8694], ["Al", 0.0019, 0.9974, 0.9287], ["N", 0.9756, 0.1688, 0.7251], ["B", 0.9435, 0.5222, 0.878], ["B", 0.6136, 0.9119, 0.6372], ["B", 0.5597, 0.3754, 0.7304], ["N", 0.4062, 0.0402, 0.7709], ["N", 0.2478, 0.2154, 0.8804], ["N", 0.085, 0.6536, 0.8782], ["B", 0.9578, 0.4872, 0.8221], ["N", 0.1828, 0.3659, 0.9592], ["B", 0.4497, 0.9174, 0.8415], ["B", 0.236, 0.6277, 0.6482], ["B", 0.8201, 0.7448, 0.744], ["N", 0.9709, 0.5959, 0.8026], ["N", 0.8551, 0.944, 0.8563], ["N", 0.2885, 0.6485, 0.8999], ["N", 0.1811, 0.9443, 0.7949], ["N", 0.9483, 0.861, 0.8172], ["Al", 0.9446, 0.2495, 0.8991], ["N", 0.1302, 0.3319, 0.9068], ["N", 0.0698, 0.2993, 0.7714], ["B", 0.7861, 0.9645, 0.9065], ["B", 0.5344, 0.4388, 0.6815], ["B", 0.6951, 0.666, 0.6953], ["B", 0.0672, 0.97, 0.7992], ["B", 0.2517, 0.1071, 0.8975], ["N", 0.0636, 0.618, 0.9419], ["B", 0.0172, 0.7137, 0.9509], ["N", 0.5497, 0.1112, 0.697], ["B", 0.8488, 0.9116, 0.8265], ["B", 0.6228, 0.5943, 0.7868], ["N", 0.7491, 0.3468, 0.9587], ["B", 0.5249, 0.3127, 0.6389], ["N", 0.9091, 0.4455, 0.8514], ["N", 0.2349, 0.4931, 0.8006], ["N", 0.9015, 0.3484, 0.7399], ["B", 0.3149, 0.3859, 0.9503], ["B", 0.2134, 0.6419, 0.8747], ["N", 0.7667, 0.0113, 0.6462], ["B", 0.3037, 0.19, 0.7353], ["N", 0.3743, 0.9239, 0.8176], ["B", 0.3314, 0.3675, 0.6463], ["B", 0.2634, 0.0087, 0.7701], ["B", 0.8332, 0.2827, 0.9529], ["N", 0.3531, 0.087, 0.8827], ["B", 0.8825, 0.0843, 0.9521], ["B", 0.9765, 0.4934, 0.9262], ["N", 0.4843, 0.5555, 0.7841], ["B", 0.4093, 0.6453, 0.8965], ["N", 0.7213, 0.2166, 0.6433], ["N", 0.8101, 0.0971, 0.7576], ["B", 0.9535, 0.5847, 0.6775], ["N", 0.6166, 0.5162, 0.868], ["B", 0.9766, 0.4349, 0.7161], ["B", 0.8128, 0.5491, 0.7195], ["Al", 0.7625, 0.4837, 0.9335], ["N", 0.9571, 0.2624, 0.6541], ["N", 0.2077, 0.0505, 0.7461], ["N", 0.6399, 0.7817, 0.9589], ["N", 0.8379, 0.6783, 0.6312], ["N", 0.2497, 0.2679, 0.7184], ["B", 0.0189, 0.8488, 0.8418], ["N", 0.977, 0.3704, 0.8146], ["N", 0.1772, 0.5782, 0.6234], ["B", 0.8163, 0.1647, 0.6487], ["N", 0.8194, 0.156, 0.9645], ["B", 0.5683, 0.003, 0.7055], ["B", 0.6851, 0.0963, 0.7684], ["N", 0.2565, 0.6225, 0.8484], ["N", 0.4463, 0.9264, 0.8722], ["B", 0.3499, 0.4647, 0.79]]}, "structure_after_r2scan": {"lattice_angstrom": [[9.567, 5.524, 0.0], [-9.567, 5.524, 0.0], [0.0, 0.0, 47.405]], "sites_fractional": [["Ga", 0.0212, 0.5076, 0.5946], ["Ga", 0.1679, 0.8324, 0.5836], ["Ga", 0.9996, 0.9991, 0.5869], ["Ga", 0.1672, 0.3261, 0.5976], ["Ga", 0.3242, 0.6592, 0.5943], ["Ga", 0.3549, 0.1754, 0.5963], ["Ga", 0.4865, 0.4787, 0.5927], ["Ga", 0.6389, 0.7997, 0.5952], ["Ga", 0.4941, 0.986, 0.5909], ["Ga", 0.6636, 0.335, 0.5934], ["Ga", 0.8302, 0.659, 0.5929], ["Ga", 0.8297, 0.1637, 0.5887], ["N", 0.1677, 0.669, 0.575], ["N", 0.3336, 0.999, 0.5779], ["N", 0.1718, 0.1628, 0.5805], ["N", 0.3259, 0.4931, 0.5799], ["N", 0.4915, 0.8205, 0.577], ["N", 0.5059, 0.3311, 0.5753], ["N", 0.6589, 0.6514, 0.5791], ["N", 0.824, 0.9884, 0.581], ["N", 0.6651, 0.1644, 0.5784], ["N", 0.8449, 0.4982, 0.5803], ["N", 0.9967, 0.8301, 0.5785], ["N", 0.0028, 0.3293, 0.5807], ["Ga", 0.1673, 0.6652, 0.5353], ["Ga", 0.3357, 0.003, 0.5367], ["Ga", 0.1707, 0.1693, 0.5382], ["Ga", 0.3328, 0.4996, 0.5385], ["Ga", 0.4982, 0.831, 0.537], ["Ga", 0.5012, 0.3337, 0.5363], ["Ga", 0.6642, 0.6638, 0.538], ["Ga", 0.8298, 0.9973, 0.5373], ["Ga", 0.6655, 0.1676, 0.5372], ["Ga", 0.8352, 0.4988, 0.5386], ["Ga", 0.9979, 0.8315, 0.5359], ["Ga", 0.0024, 0.3345, 0.5381], ["N", 0.0, 0.5, 0.5236], ["N", 0.1667, 0.8333, 0.5236], ["N", 0.0, 0.0, 0.5236], ["N", 0.1667, 0.3333, 0.5236], ["N", 0.3333, 0.6667, 0.5236], ["N", 0.3333, 0.1667, 0.5236], ["N", 0.5, 0.5, 0.5236], ["N", 0.6667, 0.8333, 0.5236], ["N", 0.5, 0.0, 0.5236], ["N", 0.6667, 0.3333, 0.5236], ["N", 0.8333, 0.6667, 0.5236], ["N", 0.8333, 0.1667, 0.5236], ["Ga", 0.0, 0.5, 0.4823], ["Ga", 0.1667, 0.8333, 0.4823], ["Ga", 0.0, 0.0, 0.4823], ["Ga", 0.1667, 0.3333, 0.4823], ["Ga", 0.3333, 0.6667, 0.4823], ["Ga", 0.3333, 0.1667, 0.4823], ["Ga", 0.5, 0.5, 0.4823], ["Ga", 0.6667, 0.8333, 0.4823], ["Ga", 0.5, 0.0, 0.4823], ["Ga", 0.6667, 0.3333, 0.4823], ["Ga", 0.8333, 0.6667, 0.4823], ["Ga", 0.8333, 0.1667, 0.4823], ["N", 0.1667, 0.6667, 0.4688], ["N", 0.3333, 1.0, 0.4688], ["N", 0.1667, 0.1667, 0.4688], ["N", 0.3333, 0.5, 0.4688], ["N", 0.5, 0.8333, 0.4688], ["N", 0.5, 0.3333, 0.4688], ["N", 0.6667, 0.6667, 0.4688], ["N", 0.8333, 1.0, 0.4688], ["N", 0.6667, 0.1667, 0.4688], ["N", 0.8333, 0.5, 0.4688], ["N", 0.0, 0.8333, 0.4688], ["N", 1.0, 0.3333, 0.4688], ["Ga", 0.1667, 0.6667, 0.4275], ["Ga", 0.3333, 1.0, 0.4275], ["Ga", 0.1667, 0.1667, 0.4275], ["Ga", 0.3333, 0.5, 0.4275], ["Ga", 0.5, 0.8333, 0.4275], ["Ga", 0.5, 0.3333, 0.4275], ["Ga", 0.6667, 0.6667, 0.4275], ["Ga", 0.8333, 1.0, 0.4275], ["Ga", 0.6667, 0.1667, 0.4275], ["Ga", 0.8333, 0.5, 0.4275], ["Ga", 0.0, 0.8333, 0.4275], ["Ga", 1.0, 0.3333, 0.4275], ["N", 0.0, 0.5, 0.414], ["N", 0.1667, 0.8333, 0.414], ["N", 0.0, 0.0, 0.414], ["N", 0.1667, 0.3333, 0.414], ["N", 0.3333, 0.6667, 0.414], ["N", 0.3333, 0.1667, 0.414], ["N", 0.5, 0.5, 0.414], ["N", 0.6667, 0.8333, 0.414], ["N", 0.5, 0.0, 0.414], ["N", 0.6667, 0.3333, 0.414], ["N", 0.8333, 0.6667, 0.414], ["N", 0.8333, 0.1667, 0.414], ["Ga", 0.0, 0.5, 0.3727], ["Ga", 0.1667, 0.8333, 0.3727], ["Ga", 0.0, 0.0, 0.3727], ["Ga", 0.1667, 0.3333, 0.3727], ["Ga", 0.3333, 0.6667, 0.3727], ["Ga", 0.3333, 0.1667, 0.3727], ["Ga", 0.5, 0.5, 0.3727], ["Ga", 0.6667, 0.8333, 0.3727], ["Ga", 0.5, 0.0, 0.3727], ["Ga", 0.6667, 0.3333, 0.3727], ["Ga", 0.8333, 0.6667, 0.3727], ["Ga", 0.8333, 0.1667, 0.3727], ["N", 0.1667, 0.6667, 0.3592], ["N", 0.3333, 1.0, 0.3592], ["N", 0.1667, 0.1667, 0.3592], ["N", 0.3333, 0.5, 0.3592], ["N", 0.5, 0.8333, 0.3592], ["N", 0.5, 0.3333, 0.3592], ["N", 0.6667, 0.6667, 0.3592], ["N", 0.8333, 1.0, 0.3592], ["N", 0.6667, 0.1667, 0.3592], ["N", 0.8333, 0.5, 0.3592], ["N", 0.0, 0.8333, 0.3592], ["N", 1.0, 0.3333, 0.3592], ["H", 0.3333, 1.0, 0.3377], ["H", 0.1667, 0.1667, 0.3377], ["H", 0.3333, 0.5, 0.3377], ["H", 0.5, 0.8333, 0.3377], ["H", 0.6667, 0.6667, 0.3377], ["H", 0.6667, 0.1667, 0.3377], ["H", 0.8333, 0.5, 0.3377], ["H", 0.0, 0.8333, 0.3377], ["H", 1.0, 0.3333, 0.3377], ["Ga", 0.0047, 0.5143, 0.9967], ["Ga", 0.1645, 0.8452, 0.9974], ["Ga", 0.9919, 0.0016, 0.999], ["Ga", 0.1605, 0.3408, 0.9993], ["Ga", 0.3326, 0.6729, 0.9998], ["Ga", 0.344, 0.1928, 0.0001], ["Ga", 0.4944, 0.4939, 0.0], ["Ga", 0.6686, 0.8333, 0.999], ["Ga", 0.5018, 0.0041, 0.0061], ["Ga", 0.6774, 0.3356, 0.9979], ["Ga", 0.833, 0.6695, 0.9981], ["Ga", 0.828, 0.1629, 0.0035], ["N", 0.1683, 0.6776, 0.0124], ["N", 0.3346, 0.0122, 0.0105], ["N", 0.167, 0.1727, 0.0121], ["N", 0.3322, 0.5053, 0.0136], ["N", 0.5025, 0.8374, 0.0141], ["N", 0.5148, 0.3388, 0.0151], ["N", 0.6647, 0.6634, 0.0125], ["N", 0.827, 0.997, 0.016], ["N", 0.6647, 0.1702, 0.0156], ["N", 0.8388, 0.5072, 0.0126], ["N", 0.9971, 0.8375, 0.0132], ["N", 0.9963, 0.3422, 0.0128], ["Ga", 0.1659, 0.6672, 0.0539], ["Ga", 0.3313, 0.0011, 0.0546], ["Ga", 0.1657, 0.167, 0.054], ["Ga", 0.3334, 0.5006, 0.0545], ["Ga", 0.5011, 0.8324, 0.0553], ["Ga", 0.5031, 0.3343, 0.0553], ["Ga", 0.667, 0.6657, 0.0541], ["Ga", 0.8323, 0.9986, 0.0557], ["Ga", 0.6674, 0.1689, 0.0561], ["Ga", 0.8347, 0.5014, 0.0538], ["Ga", 0.9985, 0.8334, 0.054], ["Ga", 0.0006, 0.3362, 0.0543], ["N", 0.0, 0.5, 0.0683], ["N", 0.1667, 0.8333, 0.0683], ["N", 0.0, 0.0, 0.0683], ["N", 0.1667, 0.3333, 0.0683], ["N", 0.3333, 0.6667, 0.0683], ["N", 0.3333, 0.1667, 0.0683], ["N", 0.5, 0.5, 0.0683], ["N", 0.6667, 0.8333, 0.0683], ["N", 0.5, 0.0, 0.0683], ["N", 0.6667, 0.3333, 0.0683], ["N", 0.8333, 0.6667, 0.0683], ["N", 0.8333, 0.1667, 0.0683], ["Ga", 0.0, 0.5, 0.1096], ["Ga", 0.1667, 0.8333, 0.1096], ["Ga", 0.0, 0.0, 0.1096], ["Ga", 0.1667, 0.3333, 0.1096], ["Ga", 0.3333, 0.6667, 0.1096], ["Ga", 0.3333, 0.1667, 0.1096], ["Ga", 0.5, 0.5, 0.1096], ["Ga", 0.6667, 0.8333, 0.1096], ["Ga", 0.5, 0.0, 0.1096], ["Ga", 0.6667, 0.3333, 0.1096], ["Ga", 0.8333, 0.6667, 0.1096], ["Ga", 0.8333, 0.1667, 0.1096], ["N", 0.1667, 0.6667, 0.1231], ["N", 0.3333, 1.0, 0.1231], ["N", 0.1667, 0.1667, 0.1231], ["N", 0.3333, 0.5, 0.1231], ["N", 0.5, 0.8333, 0.1231], ["N", 0.5, 0.3333, 0.1231], ["N", 0.6667, 0.6667, 0.1231], ["N", 0.8333, 1.0, 0.1231], ["N", 0.6667, 0.1667, 0.1231], ["N", 0.8333, 0.5, 0.1231], ["N", 0.0, 0.8333, 0.1231], ["N", 1.0, 0.3333, 0.1231], ["Ga", 0.1667, 0.6667, 0.1644], ["Ga", 0.3333, 1.0, 0.1644], ["Ga", 0.1667, 0.1667, 0.1644], ["Ga", 0.3333, 0.5, 0.1644], ["Ga", 0.5, 0.8333, 0.1644], ["Ga", 0.5, 0.3333, 0.1644], ["Ga", 0.6667, 0.6667, 0.1644], ["Ga", 0.8333, 1.0, 0.1644], ["Ga", 0.6667, 0.1667, 0.1644], ["Ga", 0.8333, 0.5, 0.1644], ["Ga", 0.0, 0.8333, 0.1644], ["Ga", 1.0, 0.3333, 0.1644], ["N", 0.0, 0.5, 0.1779], ["N", 0.1667, 0.8333, 0.1779], ["N", 0.0, 0.0, 0.1779], ["N", 0.1667, 0.3333, 0.1779], ["N", 0.3333, 0.6667, 0.1779], ["N", 0.3333, 0.1667, 0.1779], ["N", 0.5, 0.5, 0.1779], ["N", 0.6667, 0.8333, 0.1779], ["N", 0.5, 0.0, 0.1779], ["N", 0.6667, 0.3333, 0.1779], ["N", 0.8333, 0.6667, 0.1779], ["N", 0.8333, 0.1667, 0.1779], ["Ga", 0.0, 0.5, 0.2191], ["Ga", 0.1667, 0.8333, 0.2191], ["Ga", 0.0, 0.0, 0.2191], ["Ga", 0.1667, 0.3333, 0.2191], ["Ga", 0.3333, 0.6667, 0.2191], ["Ga", 0.3333, 0.1667, 0.2191], ["Ga", 0.5, 0.5, 0.2191], ["Ga", 0.6667, 0.8333, 0.2191], ["Ga", 0.5, 0.0, 0.2191], ["Ga", 0.6667, 0.3333, 0.2191], ["Ga", 0.8333, 0.6667, 0.2191], ["Ga", 0.8333, 0.1667, 0.2191], ["N", 0.1667, 0.6667, 0.2326], ["N", 0.3333, 1.0, 0.2326], ["N", 0.1667, 0.1667, 0.2326], ["N", 0.3333, 0.5, 0.2326], ["N", 0.5, 0.8333, 0.2326], ["N", 0.5, 0.3333, 0.2326], ["N", 0.6667, 0.6667, 0.2326], ["N", 0.8333, 1.0, 0.2326], ["N", 0.6667, 0.1667, 0.2326], ["N", 0.8333, 0.5, 0.2326], ["N", 0.0, 0.8333, 0.2326], ["N", 1.0, 0.3333, 0.2326], ["H", 0.3333, 1.0, 0.2542], ["H", 0.1667, 0.1667, 0.2542], ["H", 0.3333, 0.5, 0.2542], ["H", 0.5, 0.8333, 0.2542], ["H", 0.6667, 0.6667, 0.2542], ["H", 0.6667, 0.1667, 0.2542], ["H", 0.8333, 0.5, 0.2542], ["H", 0.0, 0.8333, 0.2542], ["H", 1.0, 0.3333, 0.2542], ["N", 0.9458, 0.3439, 0.9347], ["N", 0.1719, 0.295, 0.6377], ["N", 0.5586, 0.9169, 0.839], ["B", 0.3105, 0.7733, 0.6955], ["N", 0.6708, 0.4163, 0.6334], ["B", 0.4364, 0.9876, 0.7936], ["B", 0.1146, 0.2245, 0.7845], ["N", 0.8459, 0.6603, 0.9554], ["B", 0.3139, 0.2602, 0.8147], ["N", 0.2612, 0.3057, 0.7936], ["N", 0.3331, 0.3455, 0.923], ["N", 0.0616, 0.9332, 0.7019], ["B", 0.5575, 0.5495, 0.8951], ["B", 0.8969, 0.3184, 0.8454], ["B", 0.356, 0.9688, 0.8923], ["B", 0.0549, 0.77, 0.8687], ["N", 0.7287, 0.6721, 0.7709], ["N", 0.0764, 0.6664, 0.7547], ["B", 0.1946, 0.9277, 0.9328], ["N", 0.6718, 0.974, 0.8882], ["N", 0.9273, 0.9972, 0.9629], ["Al", 0.828, 0.6713, 0.8019], ["B", 0.9628, 0.3809, 0.6711], ["B", 0.0569, 0.2326, 0.6568], ["Al", 0.4641, 0.6489, 0.6666], ["B", 0.2158, 0.9084, 0.8201], ["N", 0.9966, 0.7305, 0.6696], ["N", 0.6289, 0.1957, 0.7568], ["B", 0.0655, 0.3882, 0.7971], ["N", 0.3603, 0.7161, 0.9604], ["N", 0.9132, 0.8864, 0.7478], ["B", 0.5844, 0.8475, 0.7052], ["N", 0.8673, 0.4813, 0.9083], ["N", 0.3604, 0.2158, 0.835], ["N", 0.3727, 0.4424, 0.6729], ["B", 0.2271, 0.2991, 0.9006], ["N", 0.0354, 0.4069, 0.6962], ["N", 0.9365, 0.9145, 0.6553], ["N", 0.4334, 0.2443, 0.7423], ["B", 0.0862, 0.3464, 0.9357], ["B", 0.0777, 0.6763, 0.7256], ["N", 0.1815, 0.7777, 0.7061], ["N", 0.1206, 0.8375, 0.9583], ["Al", 0.2384, 0.7283, 0.9347], ["N", 0.6549, 0.5688, 0.8168], ["B", 0.4665, 0.4105, 0.9363], ["B", 0.7878, 0.0434, 0.8652], ["N", 0.5734, 0.0016, 0.7906], ["N", 0.9285, 0.7894, 0.8687], ["B", 0.9203, 0.773, 0.6513], ["N", 0.8585, 0.1957, 0.8629], ["N", 0.6521, 0.5651, 0.6713], ["B", 0.7137, 0.5584, 0.6456], ["N", 0.9346, 0.5608, 0.7099], ["N", 0.8713, 0.0766, 0.92], ["B", 0.4832, 0.1609, 0.7565], ["B", 0.0242, 0.0021, 0.6805], ["N", 0.6828, 0.996, 0.7107], ["N", 0.6911, 0.4149, 0.7312], ["N", 0.4942, 0.2999, 0.6713], ["B", 0.8436, 0.8453, 0.8774], ["B", 0.8395, 0.9565, 0.652], ["N", 0.3025, 0.6794, 0.6724], ["N", 0.7976, 0.8391, 0.9074], ["Al", 0.7152, 0.7062, 0.9369], ["B", 0.0174, 0.6239, 0.7791], ["B", 0.4891, 0.7393, 0.9556], ["N", 0.7713, 0.6671, 0.7174], ["N", 0.1273, 0.8619, 0.8447], ["B", 0.3215, 0.1775, 0.8629], ["N", 0.5185, 0.9732, 0.6301], ["N", 0.4872, 0.4409, 0.7126], ["B", 0.0489, 0.9574, 0.7338], ["B", 0.2325, 0.567, 0.8274], ["N", 0.029, 0.0816, 0.7908], ["B", 0.5596, 0.117, 0.6355], ["N", 0.5498, 0.7597, 0.6324], ["Al", 0.8564, 0.9839, 0.7739], ["N", 0.4179, 0.3762, 0.9668], ["B", 0.7371, 0.319, 0.7428], ["B", 0.6131, 0.5351, 0.8435], ["N", 0.885, 0.454, 0.6615], ["B", 0.5075, 0.2012, 0.6859], ["B", 0.6282, 0.9444, 0.812], ["B", 0.3449, 0.3822, 0.7039], ["N", 0.4767, 0.1749, 0.6256], ["N", 0.417, 0.3648, 0.626], ["N", 0.601, 0.5123, 0.9248], ["N", 0.4509, 0.8535, 0.7064], ["N", 0.4901, 0.6288, 0.9002], ["N", 0.745, 0.9262, 0.8062], ["B", 0.7572, 0.3648, 0.647], ["B", 0.9319, 0.2439, 0.7518], ["N", 0.6011, 0.7381, 0.6941], ["B", 0.0893, 0.8243, 0.6924], ["N", 0.1436, 0.0122, 0.9203], ["B", 0.8057, 0.0777, 0.7276], ["B", 0.0772, 0.2072, 0.7094], ["N", 0.0493, 0.1408, 0.6801], ["N", 0.2995, 0.9069, 0.9202], ["B", 0.5546, 0.9231, 0.87], ["Al", 0.9718, 0.9801, 0.9271], ["N", 0.9572, 0.1663, 0.7266], ["B", 0.9291, 0.5264, 0.8807], ["B", 0.5955, 0.9064, 0.6375], ["B", 0.5391, 0.3737, 0.7307], ["N", 0.3841, 0.0407, 0.7718], ["N", 0.22, 0.2013, 0.88], ["N", 0.0666, 0.6623, 0.881], ["B", 0.9383, 0.4901, 0.8248], ["N", 0.1693, 0.3556, 0.9597], ["B", 0.4282, 0.9175, 0.8422], ["B", 0.2207, 0.624, 0.6498], ["B", 0.7985, 0.7419, 0.7452], ["N", 0.9496, 0.5965, 0.8047], ["N", 0.8264, 0.9387, 0.8568], ["N", 0.2558, 0.638, 0.9032], ["N", 0.1592, 0.9452, 0.7958], ["N", 0.9257, 0.8617, 0.8177], ["Al", 0.9296, 0.241, 0.8993], ["N", 0.116, 0.3247, 0.9075], ["N", 0.0467, 0.3008, 0.7734], ["B", 0.7569, 0.9525, 0.9071], ["B", 0.5185, 0.4392, 0.6819], ["B", 0.6827, 0.6687, 0.6954], ["B", 0.0455, 0.9708, 0.7998], ["B", 0.226, 0.0933, 0.8971], ["N", 0.0361, 0.5907, 0.9512], ["B", 0.9959, 0.7012, 0.9537], ["N", 0.5301, 0.1092, 0.6969], ["B", 0.8249, 0.9096, 0.827], ["B", 0.5993, 0.5934, 0.7887], ["N", 0.7341, 0.3374, 0.9595], ["B", 0.5107, 0.3106, 0.6397], ["N", 0.8916, 0.4492, 0.8544], ["N", 0.2127, 0.4948, 0.8028], ["N", 0.8797, 0.3449, 0.7402], ["B", 0.2915, 0.3557, 0.951], ["B", 0.1908, 0.6444, 0.8771], ["N", 0.751, 0.0066, 0.6461], ["B", 0.2826, 0.1884, 0.7357], ["N", 0.3525, 0.9261, 0.8187], ["B", 0.3162, 0.3632, 0.6463], ["B", 0.2415, 0.0097, 0.7711], ["B", 0.8147, 0.2693, 0.9532], ["N", 0.334, 0.0812, 0.8835], ["B", 0.8645, 0.0736, 0.9519], ["B", 0.9583, 0.4808, 0.9303], ["N", 0.4614, 0.5563, 0.7859], ["B", 0.3742, 0.6299, 0.9004], ["N", 0.706, 0.2141, 0.6438], ["N", 0.7874, 0.0958, 0.7585], ["B", 0.9383, 0.5837, 0.678], ["N", 0.5908, 0.5096, 0.8704], ["B", 0.9548, 0.4302, 0.7164], ["B", 0.792, 0.5464, 0.72], ["Al", 0.744, 0.4742, 0.9348], ["N", 0.942, 0.2611, 0.6529], ["N", 0.186, 0.0503, 0.7469], ["N", 0.6208, 0.7676, 0.96], ["N", 0.823, 0.6783, 0.6315], ["N", 0.2296, 0.2659, 0.7181], ["B", 0.9937, 0.847, 0.8421], ["N", 0.9557, 0.3723, 0.8171], ["N", 0.1725, 0.5781, 0.6239], ["B", 0.8003, 0.1613, 0.6486], ["N", 0.798, 0.1416, 0.9649], ["B", 0.5507, 0.003, 0.7066], ["B", 0.6618, 0.0951, 0.769], ["N", 0.2315, 0.6223, 0.8508], ["N", 0.4196, 0.9151, 0.8731], ["B", 0.3271, 0.4653, 0.7923]]}, "definitions": "The barrier for holes is the channel's valence edge less the insulator's, and that for electrons is the insulator's conduction edge less the channel's. By our own rule, the glass's valence edge passes over one filled level for every 20 anions, which in oxides usually puts it 0.2 to 0.7 eV under the highest, and with nitrogen can put it further. Its conduction edge passes over up to as many empty levels that are spread over fewer than ten atoms.", "notes_on_the_results": {"why_null": "Most of this design's stacks have no gap, so charge can cross their interfaces and pin the line-up. The mean barriers are left null, as are those of each stack with no gap."}, "run_times": ["r²SCAN and HSE06 on the channel's crystal (4 atoms): 11 s on 16 vCPUs (Intel Xeon).", "melt, quench and vibrations of the glass with PET-MAD, 6 runs (154 atoms): 3,188 to 6,088 s each on 4 vCPUs (AMD EPYC).", "r²SCAN relaxation of the glass in the DFT code, 5 runs (154 atoms): 129 to 346 s each on 16 vCPUs (AMD EPYC, Intel Xeon).", "levels of the glass in the DFT code, once with HSE06 and twice with dielectric-dependent PBE0, 5 runs (154 atoms): 174 to 491 s each on 16 vCPUs (AMD EPYC, Intel Xeon).", "r²SCAN relaxation of the glass in the DFT code, with no result: 272 s on 16 vCPUs (AMD EPYC).", "melt and quench of the insulator on the channel with PET-MAD, 10 runs (340 atoms): 1,468 to 4,563 s each on 16 vCPUs (AMD EPYC, Intel Xeon).", "r²SCAN relaxation of the stack in the DFT code, 10 runs (430 atoms): 308 to 1,244 s each on 16 vCPUs (AMD EPYC, Intel Xeon)."]}